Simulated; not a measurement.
{"formula": "BiNiIn2O6", "space_group": "R3", "property": "lattice thermal conductivity", "of": {"temperature_K": 600}, "method": {"name": "the phonons' Boltzmann equation with three-phonon, four-phonon and isotope scattering but none by electrons or spins, and wave-like tunnelling between branches, on forces from r²SCAN+U", "program": "The DFT code, phono3py 4.13 and FourPhonon 1.3, with our own scripts for the force constants", "known_error": "In our tests near 300 K, some in PBEsol, crystals that were too anharmonic for this method or had imaginary modes came out at 0.3 to 4 times the measured value."}, "notes": ["The crystal is taken as perfectly ordered, and any mixing of its elements on one kind of site, as in a solid solution, would usually lower the conductivity, and greatly if their masses differ widely.", "The forces are those of the ferromagnetic state that was calculated, at 0 K. Heat that the spins carry is left out, and so is their scattering of phonons. That scattering would lower the lattice's part, above all where the spins are disordered. In r²SCAN+U the crystal has no gap, or one of under 0.1 eV. Heat that electrons carry, which is most of a good metal's, is left out, and so is their scattering of phonons. In our test, InAs, InSb and black phosphorus, whose calculated gaps are under 0.1 eV, came within 13% of their measured conductivities. Cu, TiC and θ-TaN came within 15% of the lattice's part in published calculations that have that scattering, but W was 4 times as high. Al was about 2 to 3.5 times as high as published even without it. TiN, HfN, TaC and NbC, which were checked for their high values, were 4 to 9 times as high as published lattice parts.", "An element's sites are numbered in the order in which the structure lists them.", "The supercells' electrons are smeared by 0.2 eV, which weakens any anomaly that comes from the Fermi surface.", "Wavevectors q are in the reciprocal axes of the conventional cell.", "The vibrations are calculated without spin–orbit coupling, which can shift them with such heavy atoms.", "The remaining notes are on the crystal's structure and ground state.", "r²SCAN+U can choose the wrong magnetic order, or give one to a crystal that really has none."], "caution": "Some of these results are doubtful; see the notes after them.", "values": {"conductivity_W_per_m_K": null}, "structure": {"cell": {"a": 5.506, "c": 14.527}, "sites": [["Bi", "3a", 0, 0, 0], ["Ni", "3a", 0, 0, 0.4908], ["In", "3a", 0, 0, 0.2794], ["In", "3a", 0, 0, 0.7868], ["O", "9b", 0.0104, 0.2895, 0.3935], ["O", "9b", 0.0355, 0.6775, 0.5566]], "relaxed_in": "r²SCAN+U (U = 2.4 eV on Ni)", "starting_structure": "a calculated one from the Alexandria database"}, "ground_state": {"method": "r²SCAN+U", "program": "dft", "energy_above_hull_meV_per_atom": 94, "magnetic_order": "ferromagnetic"}, "notes_on_the_results": {"notes": ["The conductivity isn't settled, since at 600 K the calculated widths of its phonons are on average 9.3% of their frequencies, and we trust this perturbation theory only up to 8%. The fitted force constants give no imaginary phonon.", "The solution itself came to 2.15 W/(m K), as a mean over directions. That and the figures below may be far off, and count as no values. In our tests, crystals that were too anharmonic mostly came out at 0.4 to 0.9 times their measured conductivities, but CuI at 4 times. The force constants were fitted to the forces in 142 randomly displaced supercells, without the long-range forces of Born charges, which need a gap.", "By direction, the solution came to 2.21 W/(m K) in the plane of a and b, and 2.02 along c.", "The heat capacity is 3.10 MJ/(m³ K). In displacements as large as classical thermal motion's, the cubic forces are 25% of the harmonic ones. The strongest bonds set that figure, which says little of a loosely held atom. Over all the modes, most of which carry little heat, the phonons' widths are on average 9.3% of their frequencies. Four-phonon collisions make 10% of the scattering of those that carry the heat.", "Half of the heat is carried by phonons below 42 cm⁻¹, and nine tenths below 137, in a spectrum that reaches 581. Half is carried by free paths of over 29 nm, in modes that hold 0.27% of the heat capacity. Half is carried by phonons that are faster than 2.7 km/s, and half by those that live longer than 7.6 ps. These medians follow whichever modes still carry the heat, so more scattering can raise them.", "By frequency, in steps of 25 cm⁻¹ from zero, the shares of the heat are 12, 44, 25, 5, 2, 2, 3, 1 and 1%, with 4% above 225. By branch, counted from the lowest at each wavevector, the first 6 carry 19, 34, 34, 1, 1 and 1%, and the other 24 together 9%.", "These are the 8 modes with the largest shares of the heat on this mesh of 1,089 wavevectors, each with its number of equivalent wavevectors, its frequency, speed and lifetime, and their joint share: branch 3 at q = (1/11, 0, 0), ×6, 36 cm⁻¹, 5.6 km/s, 20 ps, 11.5%; branch 2 at q = (1/11, 0, 0), ×6, 19 cm⁻¹, 2.9 km/s, 41 ps, 6.3%; branch 3 at q = (0, 0, 1/3), ×2, 38 cm⁻¹, 4.8 km/s, 25 ps, 5.0%; branch 3 at q = (1/11, 0, 1/3), ×6, 53 cm⁻¹, 5.1 km/s, 7.6 ps, 3.6%; branch 1 at q = (1/11, 0, 0), ×6, 17 cm⁻¹, 2.7 km/s, 28 ps, 3.6%; branch 2 at q = (0, 1/11, 1/3), ×6, 29 cm⁻¹, 2.9 km/s, 21 ps, 3.3%; branch 1 at q = (0, 1/11, 1/3), ×6, 27 cm⁻¹, 2.6 km/s, 22 ps, 2.9%; branch 2 at q = (1/11, 0, 1/3), ×6, 28 cm⁻¹, 2.7 km/s, 21 ps, 2.8%. The modes nearest Γ also stand for the longer waves that the mesh misses, so their shares, and those of the lowest frequencies, depend on the mesh.", "It would be 8% higher without four-phonon scattering, the same with one isotope of each element, and the same by relaxation times. Tunnelling between modes gives 26% of it, or 0.55 W/(m K), which is left out of the shares of the heat above. Our own correction for the longest sound waves, which phono3py's mesh samples poorly, gives 14% of the conductivity. In grains of 100 nm, whose walls scatter every phonon, it is 1.67 W/(m K), or 78% as much. That includes 0.55 W/(m K) of tunnelling, which was calculated again with the walls' scattering added to the modes' widths. Of the heat in those grains, tunnelling aside, half is carried below 52 cm⁻¹ and nine tenths below 167, and the lowest three branches carry 81%. With tunnelling, the conductivity within such a grain is 1.72 W/(m K) along a, 1.72 along b and 1.57 along c. Tunnelling isn't calculated again for the mean values without four-phonon scattering and with one isotope of each element, but is held at 0.55 W/(m K).", "By the fitted force constants, the lowest optical mode at Γ is 116 cm⁻¹, moving the atoms mostly along c, with 53% of its kinetic energy on In (50% on In1) and 37% on Bi; and the lowest mode of the waves that double the cell, at q = (0, 1/2, 1), is 55 cm⁻¹, with 64% of its kinetic energy on Bi and 24% on In (19% on In2). A mode can be low because its atoms are heavy, so these shares needn't show which atom is held most loosely.", "At 600 K its phonons are strongly damped. Heat then also shifts their frequencies, which is left out, and can change the value by a third or more.", "A separate calculation of its harmonic spectrum, by frozen waves, found no imaginary mode at its own wavevectors.", "The remaining notes are on the crystal's structure and ground state.", "The crystal comes out as a metal with its U, which suits insulators: a U favours moments, and an order of charges or orbitals that would open a gap can be missed."]}, "run_times": {"this_property": ["Drawing of randomly displaced supercells: 2 s on 4 vCPUs (Intel Xeon).", "r²SCAN+U single point, 146 runs (spin-polarised): from 22 s (30 atoms, 45 k-points) to 3.5 min (50 atoms, 84 k-points) on 16 vCPUs, summing to 2.9 h.", "phono3py and FourPhonon, phonon Boltzmann transport with three-phonon scattering and randomly sampled four-phonon processes, after a fit of force constants to given forces (10 atoms, 1,089 three-phonon q-points): 4.4 min on 16 vCPUs (AMD EPYC).", "Together these used 47 vCPU-hours."]}}